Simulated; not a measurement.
{"formula": "LiMgIrO4", "space_group": "Imma", "property": "band gap and magnetic moments under pressure", "method": {"name": "r²SCAN, from cells of slightly less and more volume with the shape and atoms relaxed, at 0 K", "program": "dft", "known_error": "In our tests of r²SCAN on nine mostly stiff crystals without moments, the gap's dE/d ln V was on average 1.0 eV from the measured one and its dE/dP 7 meV per GPa, though a soft crystal's error per GPa can be many times that, and those tests say nothing of a magnet's slopes."}, "notes": ["The slopes leave out spin–orbit coupling, which can change them.", "The remaining notes are on the crystal's structure and ground state.", "With spin–orbit coupling a gap in r²SCAN is usually too narrow, so it needn't be nearer the real one than the gap without.", "The magnetic orders were compared without spin–orbit coupling, which is strong on Ir, and can change which is lowest.", "r²SCAN can choose the wrong magnetic order, or give one to a crystal that really has none."], "caution": "Some of these results are doubtful; see the notes after them.", "structure": {"cell": {"a": 5.998, "b": 6.164, "c": 8.308}, "sites": [["Li", "4e", 0, 0.25, 0.6379], ["Mg", "4c", 0.25, 0.25, 0.25], ["Ir", "4a", 0, 0, 0], ["O", "8h", 0, 0.0207, 0.2288], ["O", "8i", 0.217, 0.25, 1.0004]], "relaxed_in": "r²SCAN", "starting_structure": "a calculated one, made by putting other elements into a structure from the Materials Project or the Crystallography Open Database and relaxing it with the learned potential PET-OMat"}, "values": {"gap_slope_with_pressure_meV_per_GPa": -6.9, "gap_slope_with_log_volume_eV": 0.7, "least_direct_gap_slope_with_log_volume_eV": null, "log_moment_slope_with_log_volume": 0.11, "hydrostatic_bulk_modulus_GPa": 102}, "ground_state": {"method": "r²SCAN", "program": "dft", "energy_above_hull_meV_per_atom": 22, "band_gap_eV": 0.72, "band_gap_with_spin_orbit_eV": 0.5, "magnetic_order": "antiferromagnetic"}, "notes_on_the_results": {"notes": ["With 2% less and more volume (steps of 0.02 in ln V), and the shape and atoms relaxed, in the same magnetic order, the pressure changes by +2.13 and −1.94 GPa, which is a bulk modulus of 102 GPa. Each 1% of volume changes a by 0.42%, b by 0.18% and c by 0.39%.", "The r²SCAN gap changes by −15 meV when squeezed and by +13 meV when stretched, so dE/d ln V is 0.70 eV and dE/dP is −6.9 meV per GPa.", "The least direct gap changes by −28 meV when squeezed and by +10 meV when stretched. Those make no single slope. The squeezed side alone gives a dE/d ln V of 1.42 eV and the stretched side 0.49, and neither counts as a result.", "The integral of the spin density's size, which is 0.29 μB per atom, changes by −0.23% when squeezed and by +0.22% when stretched, so d ln m/d ln V is 0.11.", "A slope of under 1 eV in the volume is within the method's error, so even its sign is unsure.", "The remaining notes are on the crystal's structure and ground state.", "Without a U, the gap in r²SCAN of a compound with moments on an open d shell can be several times too narrow.", "By the formula's charges, its Ir has four 5d electrons, and in an octahedron spin–orbit coupling usually leaves such an ion with no moment (J = 0). So the real crystal may well have no moments on Ir, and no order of them. In our tests K₂OsBr₆ and Ba₂YIrO₆ kept their moments even with the coupling, though both are really non-magnetic (Warzanowski et al., doi:10.1103/PhysRevB.108.125120, 2023; and Hammerath et al., arXiv:1707.06027, 2017)."]}, "run_times": {"this_property": ["r²SCAN relaxation in a fixed cell, 6 runs (28 atoms, 144 k-points, spin-polarised): from 21 s (3 steps) to 42 s (5 steps) on 16 vCPUs (Intel Xeon), summing to 3.0 min.", "r²SCAN single point with band energies, 3 runs (28 atoms, 144 k-points, bands at 48 k-points, spin-polarised): 20 to 31 s each on 16 vCPUs (Intel Xeon), summing to 79 s.", "Together these used 70 vCPU-minutes."]}}